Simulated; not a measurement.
{"formula": "TaAgAu2", "space_group": "R3m", "property": "plasma frequency and Fermi velocity", "method": {"name": "r²SCAN", "program": "The DFT code and BoltzTraP2 26.3.1", "known_error": "In our tests on 28 metals, its plasma frequencies missed the measured ones by 13% in the median and were mostly too high, most of all in the magnets Fe and FeSn, at 1.7 and 2.6 times the measured."}, "notes": ["BoltzTraP2 interpolated the bands from 765 irreducible k-points. The sums over the Fermi surface are at 300 K, without spin–orbit coupling. The plasma frequency is Drude's, unscreened. All electrons are taken to have one mean free path λ, which isn't calculated. Correlations that make electrons heavier are left out."], "values": {"plasma_frequency_eV": 5.73, "rms_fermi_velocity_1e5_m_per_s": 7.26, "resistivity_times_mean_free_path_1e-16_ohm_m2": 11.4, "lowest_plasma_frequency_eV": 5.11, "highest_plasma_frequency_eV": 6.02, "resistivity_times_mean_free_path_along_best_axis_1e-16_ohm_m2": 10.9, "resistivity_times_mean_free_path_along_worst_axis_1e-16_ohm_m2": 12.8}, "structure": {"cell": {"a": 2.944, "c": 28.081}, "sites": [["Ta", "3a", 0, 0, 0], ["Ag", "3a", 0, 0, 0.167], ["Au", "3a", 0, 0, 0.5852], ["Au", "3a", 0, 0, 0.7482]], "relaxed_in": "r²SCAN", "starting_structure": "a calculated one from the Alexandria database"}, "ground_state": {"method": "r²SCAN", "program": "dft", "energy_above_hull_meV_per_atom": 110, "magnetic_order": "none"}, "notes_on_the_results": {"notes": ["The plasma frequency is 6.02 eV in the ab plane and 5.11 along c, with a root mean square of 5.73. On their own k-mesh, these sums have 0.42 states per eV and atom at the Fermi level.", "The resistivity times λ is 10.9 × 10⁻¹⁶ Ω m² in the ab plane and 12.8 along c, with a harmonic mean of 11.4."]}, "run_times": {"this_property": ["r²SCAN single point with band energies, 5 runs (4 atoms, 784 k-points): from 18 s (bands at 320 k-points) to 71 s (bands at 765 k-points) on 4 vCPUs (Intel Xeon), summing to 3.0 min.", "BoltzTraP2, band interpolation and Boltzmann transport, 3 runs (4 atoms, 4 bands): from 11 s (111 irreducible k-points) to 16 s (765 irreducible k-points) on 4 vCPUs (AMD EPYC), summing to 39 s.", "Together these used 15 vCPU-minutes."]}}